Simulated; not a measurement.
{"formula": "AgInS2", "space_group": "I-42d", "property": "relaxed structure and ground state", "method": {"name": "SCAN", "program": "VASP 6.6.1", "in_general": "The crystal is relaxed with density functional theory in VASP, a plane-wave PAW code, using SCAN, a meta-GGA functional, with spin. DFT starts from a learned potential's guess (PET-MAD or PET-OMat) where that lies near the starting structure, and from the starting structure too where the guess goes far. A few collinear magnetic orders are tried wherever a moment survives, and the relaxation keeps the starting symmetry unless such an order lowers it. All this is at 0 K, for perfectly ordered crystals, without zero-point energy, spin–orbit coupling, a Hubbard U or long-range dispersion forces. VASP gives the energies, forces and stresses, and our own optimiser moves the atoms and the cell, with the stress corrected for the finite cutoff."}, "values": {"volume_Å3_per_atom": 24.39, "density_g_per_cm3": 4.88, "formation_energy_eV_per_atom": -0.551, "band_gap_eV": 0.73, "least_direct_gap_eV": 0.73, "magnetic_order": "none"}, "structure": {"cell": {"a": 5.873, "c": 11.311}, "sites": [["Ag", "4a", 0, 0, 0], ["In", "4b", 0, 0, 0.5], ["S", "8d", 0.2607, 0.25, 0.125]], "relaxed_in": "SCAN", "starting_structure": "a measured one from the Crystallography Open Database", "before_relaxation": {"space_group": "I-42d", "cell": {"a": 5.876, "c": 11.198}, "sites": [["Ag", "4a", 0, 0, 0], ["In", "4b", 0, 0, 0.5], ["S", "8d", 0.2639, 0.25, 0.125]]}}, "measured": ["Measured at an unlisted temperature: a = 5.876 Å and c = 11.198 Å (Vaipolin et al., Crystal Research and Technology, 1988; COD 1509402). The relaxed volume is 0.9% larger. In the measured cell, the relaxed fractional coordinates put every atom within 0.02 Å of its measured place."], "notes_on_the_results": {"notes": ["Relaxed AgInS₂: space group I-42d, 8 atoms in the primitive cell, 24.39 Å³ per atom, 4.88 g/cm³", "Neighbours: Ag has 4 S at 2.55 Å [AgS₄ tetrahedron]. In has 4 S at 2.48 Å [InS₄ tetrahedron]. S has 2 In at 2.48 Å and 2 Ag at 2.55 Å.", "Formation energy: −0.551 eV per atom, from fcc Ag (space group Fm-3m), tetragonal In (space group I4/mmm) and orthorhombic S₈ (space group Fddd).", "Magnetism: no moments survive from a start with parallel spins.", "Band gap (SCAN): 0.73 eV, direct, at Γ."]}, "run_times": {"this_calculation": ["VASP, SCAN single point, 3 runs (8 atoms): from 1.8 min (5×5×5 k-mesh) to 2.2 min (128 k-points) on 4 vCPUs (AMD EPYC), summing to 5.9 min.", "The learned potential PET-OMat, finite-difference Hessian to precondition DFT's relaxation (8 atoms): 9 s on 4 vCPUs (Intel Xeon).", "VASP, SCAN relaxation (8 atoms, 75 k-points, 3 steps): 3.5 min on 16 vCPUs (AMD EPYC).", "VASP, SCAN single point with band energies (8 atoms, 5×5×5 k-mesh, bands at 73 k-points): 7.0 min on 4 vCPUs (AMD EPYC).", "Together these used 1.8 vCPU-hours."]}}